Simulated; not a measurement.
{"formula": "Ba2AgSi3", "space_group": "Fddd", "property": "point defect", "of": {"defect": "Ga on Si's site", "site": ["Si", "32h", 0.114, 0.2953, 0.878]}, "method": {"name": "HSE06 supercell at one k-point, with the atoms held where r²SCAN left them after a search in PBEsol, and corrected for its size", "program": "VASP 6.6.1, with our DFT code for the band gap and the permittivities, our DFT code for the step to the valence-band top, and pydefect 0.10.1 for the correction", "known_error": "Only two deep acceptors' levels were checked, which were 0.06 and 0.13 eV deeper than measured; those tests had no host whose gap r²SCAN closes. Any check of this hybrid's levels against measurement, here or in the notes, used r²SCAN's step from the supercell's highest filled level to the valence-band top. None was repeated with the hybrid's own step, which is used here. That step is calculated in our DFT code, and is taken to be the same in VASP."}, "notes": ["Only the nearest neighbours are listed, so longer bonds may be left out.", "The remaining notes are on the crystal's structure and ground state.", "In an intermetallic compound, boride, carbide or silicide of a transition metal, the gap in r²SCAN can be too wide as well as too narrow."], "caution": "Some of these results are doubtful; see the notes after them.", "values": {"host_band_gap_eV": 0.17, "stable_charges": [0, -1], "transition_levels": [{"charges": "0/-1", "above_valence_band_eV": null, "below_conduction_band_eV": null}]}, "structure": {"origin_choice": 2, "cell": {"a": 8.615, "b": 14.934, "c": 19.893}, "sites": [["Ba", "16g", 0.125, 0.125, 0.0006], ["Ba", "16g", 0.125, 0.125, 0.5004], ["Ag", "16f", 0.125, 0.292, 0.125], ["Si", "16f", 0.125, 0.4653, 0.125], ["Si", "32h", 0.114, 0.2953, 0.878]], "relaxed_in": "r²SCAN", "starting_structure": "a measured one from the Crystallography Open Database"}, "ground_state": {"method": "r²SCAN", "program": "our DFT code", "energy_above_hull_meV_per_atom": 0, "magnetic_order": "none"}, "notes_on_the_results": {"notes": ["Charges from +1 to −1 were calculated, in a supercell of 72 atoms whose images lie 12.4 Å apart. There, at one mean-value k-point, away from Γ, VASP relaxed nine defect structures with PBEsol, and then, with r²SCAN, the best at each charge that the defect held. A relaxation stops, often at its first step in the second functional, once it is predicted to gain under 4 meV more in the first or 8 meV in the second, and that gain is counted. One that runs out of steps may have up to 50 meV left. The size correction (after Kumagai and Oba) uses a static permittivity of 27 to 41 by axis, from our DFT code's perturbation theory with r²SCAN. That functional gives this crystal a direct gap of only 0.11 eV, so the permittivity is a rough one, from a coarse k-mesh that avoids the points of high symmetry. Of two sites it is on the one that is lowest at a charge of −1, by 0.03 eV in PBEsol. Its other charges were started only there, and on another site its levels may differ.", "VASP then ran HSE06 on two of the defect's structures and on the perfect cell, with the atoms held. Those are the states that were stable in r²SCAN or might become so, and the hybrid hasn't tested any other charge. The valence-band top is the perfect cell's highest level, moved by HSE06's own step from its k-point to the true top, and the gap of 0.2 eV is HSE06's by our DFT code. The step from the perfect cell's highest filled level to the valence-band top is 0.15 eV, by two HSE06 runs in our DFT code on r²SCAN's structures: the perfect supercell at its one k-point, and the crystal's own cell on a k-mesh. Having only one k-point shifts that level, usually downwards through the exact exchange, and counting the step from it cancels that error.", "A carrier that is widely spread in r²SCAN isn't shown to be localised in the hybrid. In so small a cell its exchange with itself and the size correction then make its level too deep, so that isn't settled. In our tests such acceptors came out 0.15 to 0.35 eV deeper than measured.", "As the Fermi level rises through the gap, the defect's charge goes from 0 to −1. (0/−1) isn't settled, and came out 0.09 eV above the valence-band top and 0.08 eV below the conduction-band bottom. No positive state was found to be stable in the gap.", "Counting from the valence-band top, the study from r²SCAN's energies, in the same gap, has (0/−1) at 0.06 eV.", "At a charge of −1, it has 2 Si at 2.45 Å and 1 Ag at 2.63 Å, where Si had 2 Si at 2.38 Å and 1 Ag at 2.60 Å. At a charge of 0, with one unpaired electron and 37% of the atoms' spin on one Ga, one Ba and two Si, it has 2 Si at 2.45 Å and 1 Ag at 2.63 Å, where Si had 2 Si at 2.38 Å and 1 Ag at 2.60 Å.", "The remaining notes are on the crystal's structure and ground state.", "Learned potentials relaxed some other structures of this formula and put them higher, and DFT didn't calculate them, so one may still be lower."]}, "run_times": {"this_property": ["Our DFT code, r²SCAN single point (24 atoms, 3×3×3 k-mesh): 19 s on 4 vCPUs (AMD EPYC).", "Our DFT code, HSE06 single point with band energies, 3 runs (24 atoms, 45 k-points): from 5.8 min (bands at 2 k-points) to 7.0 min (bands at 4 k-points) on 32 vCPUs (AMD EPYC), summing to 19 min.", "Our DFT code, r²SCAN single point with band energies (24 atoms, 45 k-points, bands at 4 k-points): 13 s on 16 vCPUs (AMD EPYC).", "Our DFT code, r²SCAN DFPT permittivity and Born charges with their ground state (24 atoms, 3×3×3 k-mesh): 11 min on 16 vCPUs (AMD EPYC).", "Our DFT code, r²SCAN DFPT Γ-point phonons with their ground state (24 atoms, 3×3×3 k-mesh): 77 min on 16 vCPUs (AMD EPYC).", "pydefect, finite-size charge corrections, 9 runs: 2 to 4 s each on 4 vCPUs, summing to 23 s.", "Our DFT code, HSE06 single point of the perfect supercell for the step to the valence-band top (72 atoms, 1 k-point): 22 s on 16 vCPUs (Intel Xeon).", "Our DFT code, HSE06 single point with band edges for the step to the valence-band top (24 atoms, 48 k-points): 64 s on 16 vCPUs (Intel Xeon).", "Its runs, timed or not, include those on the perfect crystal, and the semilocal search for the defect's structures."]}}